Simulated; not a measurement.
{"formula": "TiCoRhIr", "space_group": "Pmmm", "property": "altermagnetism and spin splitting", "method": {"name": "r²SCAN", "program": "dft", "known_error": "Its classing of a given order agreed with a second analysis for all 137 antiferromagnets in our tests, so it is as sure as the calculated order and structure."}, "notes": ["The values leave out spin–orbit coupling.", "The remaining notes are on the crystal's structure and ground state.", "r²SCAN puts the magnetic metals Cr, Fe and Co too low in energy beside many of their compounds, so one that has been made can seem unstable, most of all where that element is among its competing phases.", "r²SCAN can give a metal moments that are too large, or that the real one lacks, and can choose the wrong order."], "caution": "The crystal's structure or ground state is in some doubt; see the notes after the results.", "structure": {"cell": {"a": 3.597, "b": 3.808, "c": 3.927}, "sites": [["Ti", "1a", 0, 0, 0], ["Co", "1g", 0, 0.5, 0.5], ["Rh", "1f", 0.5, 0.5, 0], ["Ir", "1d", 0.5, 0, 0.5]], "relaxed_in": "r²SCAN", "starting_structure": "a calculated one from the Alexandria database"}, "values": {"is_altermagnet": false, "largest_spin_moment_within_a_sphere_μB": 1.65}, "ground_state": {"method": "r²SCAN", "program": "dft", "energy_above_hull_meV_per_atom": 48, "magnetic_order": "antiferromagnetic"}, "notes_on_the_results": {"notes": ["In the calculated order, spins are parallel out to 3.81 Å, and opposed in all of the Co–Co pairs at 3.93 Å and in none at 5.24 Å. The real crystal's pattern can be another.", "It isn't an altermagnet, since a translation takes one spin's atoms to the other's, which makes the two spins' bands the same at every k-point. None of the orders that were searched is one.", "The remaining notes are on the crystal's structure and ground state.", "Against the structure on which the magnetic orders were first compared, the lowest one's relaxation strains the crystal by up to 2.9%."]}}